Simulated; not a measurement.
{"formula": "Co8Au", "space_group": "I4/mmm", "property": "magnetic ground state among collinear orders", "method": {"name": "r²SCAN", "program": "dft", "known_error": "On metals of V to Ni other than oxides and halides in our tests, it told rightly whether a magnet has a net moment or is an antiferromagnet in 82 of 96, made strong magnets' net moments 14% too large on average, and gave moments to 13 of 22 that have no magnetic order. Its competing phases and elements may have used any of our builds. Put on one zero, their energies agreed within 0.13 meV per atom in nine of ten, but about one magnetic run in fifty ended in another state."}, "notes": ["The moments are spins alone, and a site's is that within a sphere whose radius is about 0.4 of its atom's shortest bond.", "A label such as Co1 counts that element's sites, in the structure's order.", "The values with spin–orbit coupling rest on a further run, with no atom moved and the spins started along c. All the others leave it out.", "Moments that are too large can reverse the polarisation's sign, as they do in iron.", "r²SCAN puts the magnetic metals Cr, Fe and Co too low in energy beside many of their compounds, so one that has been made can seem unstable, most of all where that element is among its competing phases.", "In our tests r²SCAN made most magnetic metals' net moments too large, a few by over half. A weak moment can be several times too large, and even a large one may not be real."], "caution": "Some of these results are doubtful; see the notes after them.", "structure": {"cell": {"a": 7.639, "c": 3.572}, "sites": [["Co", "8h", 0.3229, 0.3229, 0], ["Co", "8i", 0.3415, 0, 0], ["Au", "2a", 0, 0, 0]], "relaxed_in": "r²SCAN", "starting_structure": "a calculated one from the Alexandria database"}, "values": {"magnetic_order": "ferromagnetic", "kind_of_order_is_decided_in_this_method": true, "net_moment_μB_per_formula_unit": 14.85, "magnetisation_T": 1.66, "site_moments_μB": {"Co1": 1.97, "Co2": 1.97, "Au": 0.08}, "spin_polarisation_at_fermi_level_percent": -62, "with_spin_orbit": {"sizes_of_spin_moments_μB": {"Co": 1.92}, "net_spin_moment_μB_per_formula_unit": 14.39}, "without_it_on_the_same_k_points": {"sizes_of_spin_moments_μB": {"Co": 1.91}, "net_spin_moment_μB_per_formula_unit": 14.35}, "list_of_orders": [{"order": "parallel spins", "energy_meV_per_magnetic_atom": 0}, {"order": "spins opposed in half of the Co1–Co1 pairs at 2.38 Å and none of the Co1–Co2 pairs at 2.47 Å", "energy_meV_per_magnetic_atom": 226}, {"order": "spins opposed in all of the Co1–Co1 pairs at 2.38 Å and half of the Co1–Co2 pairs at 2.47 Å", "energy_meV_per_magnetic_atom": 275}]}, "ground_state": {"method": "r²SCAN", "program": "dft", "energy_above_hull_meV_per_atom": 91}, "notes_on_the_results": {"notes": ["By their coarse meshes of k-points, the list's energies can be several meV off.", "The polarisation is averaged over about 0.1 eV, and is negative since it favours the minority spin.", "This is the lowest state found from 11 collinear starts. The list's distances and energies, per Co, are from rougher runs with fewer k-points, on the structure relaxed from parallel spins. With the two compared states relaxed and with the full k-points, the best other state of short period (spins opposed in all of the Co1–Co1 pairs at 2.38 Å and half of Co1–Co2 at 2.47 Å) lies 250 meV per Co higher. An order that turns over less often, as with two layers up and two down, or unevenly, as with one spin in four, lies closer to parallel spins, at +190 meV per Co with the full k-points, but isn't counted as the best other state. The list leaves out further states, from +290 up."]}}